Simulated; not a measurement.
{"formula": "Cs2TeI6", "space_group": "Fm-3m", "property": "point defect", "of": {"defect": "Al on Te's site"}, "method": {"name": "r²SCAN+rVV10 supercell at one k-point, searched from several starting structures in PBEsol, corrected for its size, and set against HSE06's band edges", "program": "VASP 6.6.1, with our DFT code for the band edges and the permittivity, and pydefect 0.10.1 for the correction", "known_error": "Twenty-four acceptors' levels were 0.26 eV from measured ones on average, and mostly too deep; formation energies were 0.5 eV off for Schottky and Frenkel pairs, nearly all in halides, and a like calculation of neutral oxygen vacancies was 0.8 eV off."}, "notes": ["Charges from +3 to −3 were calculated, in a supercell of 54 atoms whose images lie 14.3 Å apart. There, at one mean-value k-point, away from Γ, VASP relaxed 25 defect structures with PBEsol, and then, with r²SCAN+rVV10, the best at each charge that the defect held. A relaxation stops, often at its first step in the second functional, once it is predicted to gain under 4 meV more in the first or 8 meV in the second, and that gain is counted. One that runs out of steps may have up to 50 meV left. The size correction (after Kumagai and Oba) uses a static permittivity of 9.0.", "Only the nearest neighbours are listed, so longer bonds may be left out.", "The remaining notes are on the crystal's structure and ground state.", "The gap of a halide in r²SCAN+rVV10 is typically 25 to 35% too narrow, by our tests.", "With spin–orbit coupling a gap in r²SCAN+rVV10 is usually too narrow, so it needn't be nearer the real one than the gap without."], "caution": "Some of these results are doubtful; see the notes after them.", "structure": {"cell": {"a": 11.683}, "sites": [["Cs", "8c", 0.25, 0.25, 0.25], ["Te", "4a", 0, 0, 0], ["I", "24e", 0.252, 0, 0]], "relaxed_in": "r²SCAN+rVV10", "starting_structure": "a calculated one from the Materials Project"}, "values": {"stable_charges": null, "transition_levels": null, "formation_energy_with_fermi_level_at_valence_band_top_eV": null, "formation_energy_with_fermi_level_in_mid_gap_eV": null}, "ground_state": {"method": "r²SCAN+rVV10", "program": "our DFT code", "energy_above_hull_meV_per_atom": 0, "magnetic_order": "none"}, "notes_on_the_results": {"notes": ["The band edges are HSE06's, by our DFT code, 1.8 eV apart. Aligned by the mean electrostatic potential, HSE06's valence-band top lies 0.19 eV below r²SCAN+rVV10's, and its conduction-band bottom 0.13 eV above r²SCAN+rVV10's, whose gap is 1.46 eV with the supercell's settings. These values leave out spin–orbit coupling, which narrows the ground state's gap by 0.23 eV. Unless it is said below, a deep level stays put while those edges move, so its depth changes by that edge's shift.", "The defect's levels aren't settled, since at a charge of +3 the whole cell rearranged. Started from the same rearrangement, the perfect supercell gains nothing that matters in PBEsol, so the rearrangement is the defect's own, and reaches too far for this cell.", "The study goes on without counting those runs of the defect, so none of the numbers below is settled. That leaves no calculated state at a charge of +3, though one there may be stable. It may lie far lower, so any formation energy below may be far too high, and any charge beyond those that were calculated is a guess. As the Fermi level rises through the gap, the defect's charge goes from 0 to −1. (0/−1) lies 0.97 eV above the valence-band top and 0.81 eV below the conduction-band bottom: its hole traps itself on a pair of I that were 3.92 Å apart. That comes from the closed shell's own orbital, counted from the band edge, which avoids the self-interaction that spreads such a carrier. This level moves with that edge, so HSE06's shift is no part of its depth.", "At a charge of −1, it has 6 I at 2.78 Å, where Te had 6 I at 2.94 Å. At a charge of 0 the defect has the trapped hole. It is shared by two I, which close from 3.92 to 3.35 Å and hold 45% of its orbital each.", "Formation energy, not settled: 0.76 eV with the Fermi level in mid-gap (0.76 eV at the valence-band top and −0.04 eV at the conduction-band bottom), with chemical potentials, counted from the elements at 0 K, of −2.46 eV for Al and 0.00 eV for Te, in equilibrium with elemental Te, solid CsI from the Materials Project and solid CsAlI₄ (structure by analogy). By these energies the crystal can't form from I₂ at 1000 K and 1 bar (−1.06 eV for I), so the growth that needs the least of that gas is taken, whether or not it is the best. Where the energy is below zero, the defect would form until it had moved the Fermi level.", "At a charge of 0 the defect can capture an electron from the conduction-band bottom, which frees 0.81 eV. Its luminescence isn't settled, since its levels aren't, so these numbers are only for information. The atoms then move, by 7.9 amu^½ Å in mass-weighted distance, and give 0.71 eV to phonons, so the emission peaks at 0.10 eV. Of that relaxation, 0.12 eV is the correction for the cell's size, mostly for the ions' polarisation beyond it. The motion and its forces are only those within the cell. By the forces that set off that motion, the phonons' mean energy is 15 meV, and so the Huang–Rhys factor is 46. That makes the band 0.24 eV wide at half its height in the cold, and 0.46 eV at 300 K. The two states' parabolas cross 0.00 eV up, which is the classical barrier to capture without light. Any error in HSE06's gap passes into these energies.", "At a charge of +3 at least one starting structure didn't settle, or rearranged the whole cell, and is left out.", "These further numbers aren't settled. A state at a charge of +3 isn't counted, since the whole cell rearranged. If it is counted, then by r²SCAN+rVV10's own states, at +3, +2, +1, 0, −1 and −3, without the trapped one, the uncounted state at a charge of +3 misses being stable by 0.01 eV. A carrier in a wide orbital is counted from its band edge there, and moves with it from r²SCAN to HSE06. The energy of so spread a hole depends on the cell. At its one k-point, the perfect crystal's highest filled level lies 0.01 eV below the valence-band top."]}, "run_times": {"this_property": ["Our DFT code, r²SCAN single point, 2 runs (9 atoms): 7 s (3×3×3 k-mesh) and 9 s (5×5×5 k-mesh) on 4 vCPUs (Intel Xeon).", "Our DFT code, r²SCAN single point with band energies, 3 runs (9 atoms, 3×3×3 k-mesh): from 9 s (bands at 15 k-points) to 11 s (bands at 22 k-points) on 4 vCPUs (Intel Xeon), summing to 30 s.", "Our DFT code, HSE06 single point (9 atoms, 4×4×4 k-mesh): 51 s on 16 vCPUs (Intel Xeon).", "Our DFT code, r²SCAN single point with band energies (9 atoms, 4×4×4 k-mesh, bands at 4 k-points): 11 s on 4 vCPUs (Intel Xeon).", "Our DFT code, r²SCAN DFPT Γ-point phonons, permittivity and Born charges with their ground state (9 atoms, 4×4×4 k-mesh, further k-points of its own for the field's response): 54 s on 16 vCPUs (Intel Xeon).", "pydefect, finite-size charge corrections, 34 runs: 2 to 3 s each on 4 vCPUs, summing to 87 s.", "Its runs, timed or not, include those on the perfect crystal, and any on an element, but not those behind its hull of competing phases."]}}